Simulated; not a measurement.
{"formula": "Rb2NaBiCl6", "space_group": "P2_1/c", "property": "band gap", "method": {"name": "HSE06, without phonons or spin–orbit coupling, but for the values that name the coupling", "program": "dft", "known_error": "In our tests on 56 compounds of Tl, Pb or Bi, HSE06 without spin–orbit coupling missed the measured gap by 0.5 eV on average, and was usually too wide."}, "notes": ["The change that spin–orbit coupling makes to the gap is from HSE06 made self-consistent with it.", "In our tests on 16 gaps under 4 eV, HSE06 with the coupling was 0.2 eV narrower than measured on average, and it can be 1 eV narrower in an ionic crystal.", "Coordinates of k are in the reciprocal axes of the conventional cell."], "caution": "The crystal's structure or ground state is in some doubt; see the notes after the results.", "values": {"band_gap_eV": 4.83, "gap_type": "indirect", "valence_top_at": "Γ", "conduction_bottom_at": "zone-boundary point k = (0.5, 0, 0)", "least_direct_gap_eV": 4.97, "least_direct_gap_at": "zone-boundary point k = (0.5, 0, 0)", "band_gap_with_spin_orbit_eV": 3.83, "gap_type_with_spin_orbit": "direct, or nearly so", "least_direct_gap_with_spin_orbit_eV": 3.83}, "structure": {"cell": {"a": 7.317, "b": 7.653, "c": 12.843, "beta": 124.32}, "sites": [["Rb", "4e", 0.2293, 0.0663, 0.7498], ["Na", "2a", 0, 0, 0], ["Bi", "2d", 0.5, 0, 0.5], ["Cl", "4e", 0.1574, 0.197, 0.4594], ["Cl", "4e", 0.2671, 0.7032, 0.4612], ["Cl", "4e", 0.3296, 0.0121, 0.2509]], "relaxed_in": "r²SCAN+rVV10", "starting_structure": "a calculated one from the Alexandria database"}, "ground_state": {"method": "r²SCAN+rVV10", "program": "dft", "energy_above_hull_meV_per_atom": 8, "band_gap_eV": 4.3, "band_gap_with_spin_orbit_eV": 3.3, "magnetic_order": "none"}, "notes_on_the_results": {"notes": ["The remaining notes are on the crystal's structure and ground state.", "Learned potentials relaxed some other structures of this formula and put them higher, and DFT didn't calculate them, so one may still be lower."]}, "run_times": {"this_property": ["HSE06 single point with band energies, 2 runs (20 atoms, 8 k-points): 25 s (bands at 4 k-points) and 26 s (bands at 1 k-point) on 16 vCPUs (Intel Xeon).", "HSE06+SOC single point with band energies (20 atoms, 8 k-points, bands at 1 k-point): 2.1 min on 32 vCPUs (Intel Xeon).", "Together these used 82 vCPU-minutes."]}}